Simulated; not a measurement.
{"formula": "Ce4N2Te2S", "space_group": "C2/m", "property": "electric field gradients and quadrupole couplings", "method": {"name": "r²SCAN", "program": "dft", "known_error": "In our tests on 74 crystals, none a known magnet or with a U, 83 quadrupole couplings lay typically 10% from the measured ones, but small ones can be far off, and in four salts with nearly degenerate d orbitals Fe's Mössbauer splittings were mostly 1.6 to 3 times too large."}, "notes": ["The gradients are for atoms at rest. Vzz is the tensor's principal value of largest size. A coupling is the size of eQVzz/h, for the isotope's tabulated quadrupole moment Q (Stone, IAEA, INDC(NDS)-0833, 2021). A site's number counts its element's sites in the structure's order.", "Spin–orbit coupling is left out, which can move the gradients at and beside Ce and Te. In our tests it moved some heavy elements' by next to nothing, and Bi's in Bi₂Se₃ by over half.", "The gradients are those of the magnetic state, whose order, uneven filling of the orbitals or slight distortion can give a site a gradient or an asymmetry that the structure's symmetry forbids. Where it makes a site's atoms differ, the largest is given. An NQR line leaves out the hyperfine field of that order, which would split it.", "The remaining notes are on the crystal's structure and ground state.", "r²SCAN leaves the 4f electron of trivalent Ce at the Fermi level, which can make an insulator a metal. A partly filled 4f shell has several states in r²SCAN, and a calculation can end in one that is up to 0.1 eV per atom above the lowest.", "r²SCAN can give a metal moments that are too large, or that the real one lacks, and can choose the wrong order."], "caution": "Some of these results are doubtful; see the notes after them.", "values": {"sites": {"Ce1": {"Vzz_1e21_V_per_m2": null}, "Ce2": {"Vzz_1e21_V_per_m2": null}, "N": {"Vzz_1e21_V_per_m2": -1.09, "asymmetry": 0.36, "Vzz_axis": "towards a neighbouring Ce", "isotope": "14N", "quadrupole_coupling_size_MHz": 0.54, "highest_NQR_line_MHz": 0.453}, "Te": {"Vzz_1e21_V_per_m2": 1.59, "asymmetry": 0.63}, "S": {"Vzz_1e21_V_per_m2": -1.67, "asymmetry": 0.95, "isotope": "33S", "quadrupole_coupling_size_MHz": 2.81, "highest_NQR_line_MHz": 1.6}}}, "structure": {"cell": {"a": 15.593, "b": 4.105, "c": 7.59, "beta": 110.03}, "sites": [["Ce", "4i", 0.2112, 0, 0.154], ["Ce", "4i", 0.4646, 0, 0.2342], ["N", "4i", 0.3256, 0, 0.0206], ["Te", "4i", 0.1326, 0, 0.5379], ["S", "2a", 0, 0, 0]], "relaxed_in": "r²SCAN", "starting_structure": "a calculated one from the Alexandria database"}, "ground_state": {"method": "r²SCAN", "program": "dft", "energy_above_hull_meV_per_atom": 0, "magnetic_order": "ferromagnetic", "kind_of_order_is_decided_in_this_method": false}, "notes_on_the_results": {"notes": ["In 10²¹ V/m², Vzz comes out as +6.59 (asymmetry 0.35) at Ce1 and −10.8 (asymmetry 0.27) at Ce2. That isn't given as a value, since the f shell may be partly filled, and this calculation can't be relied on for which of its orbitals are filled.", "By Löwdin's projections, N's p orbital along the axis of Vzz holds 1.35 electrons, and the two across it 1.35 each on average. These counts move charge from anions to cations, so they compare only between sites with like neighbours, and to about 0.03 electron. In our tests an imbalance of under 0.2 electron followed the gradient poorly.", "At Te and S, a coarser mesh of k-points may change the gradient by up to a quarter, or by 0.04 × 10²¹ V/m² where it is small.", "Where the asymmetry is near 1, Vzz's sign and axis say little.", "The remaining notes are on the crystal's structure and ground state.", "The magnetic order is undecided, since the lowest states are too close to rank with confidence."]}, "run_times": {"this_property": ["r²SCAN single point with electric field gradients, 2 runs (9 atoms, spin-polarised): 7.0 min (972 k-points) and 16 min (1,760 k-points) on 16 vCPUs (Intel Xeon).", "r²SCAN single point (9 atoms, 432 k-points, spin-polarised): 4.1 min on 16 vCPUs (Intel Xeon).", "Together these used 7.3 vCPU-hours."]}}